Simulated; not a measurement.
{"formula": "AgPF6", "space_group": "Fm-3m", "property": "phonon spectrum", "method": {"name": "harmonic phonons by finite displacements in r²SCAN", "program": "Our DFT code for the forces and phonopy 4.13 for the interpolation, with our own scripts for the force constants and sums", "known_error": "In our tests of r²SCAN, 11 of 136 crystals with a measured structure had an imaginary mode, and in 7 crystals whose lowest mode was at 20i to 73i cm⁻¹, VASP's lay within 9 cm⁻¹ of it."}, "notes": ["The force constants are from frozen waves at 8 distinct wavevectors, on a superlattice that is at least 23 Å across.", "The LO–TO splitting is from Born charges and ε∞ found by perturbation theory in our DFT code with r²SCAN.", "The optical frequencies at Γ are without the shift of the longitudinal modes.", "The zone's boundary is listed only where a wave doubles the cell.", "The dispersion's lines are in the reciprocal axes of the conventional cell, and run from Γ up to the wave that doubles the primitive cell. A point with * is interpolated, which is least sure for the lowest branches, and can make a real mode imaginary. At ζ = 0 the longitudinal modes have their shift for that direction.", "A negative frequency is an imaginary one.", "The remaining notes are on the crystal's structure and ground state.", "r²SCAN puts Cu's and Ag's filled d levels too high, so such a compound's gap is typically 1 to 2 eV too narrow, and can close."], "caution": "Some of these results are doubtful; see the notes after them.", "structure": {"cell": {"a": 8.142}, "sites": [["Ag", "4a", 0, 0, 0], ["P", "4b", 0.5, 0.5, 0.5], ["F", "24e", 0.3014, 0, 0]], "relaxed_in": "r²SCAN", "starting_structure": "a calculated one from the Materials Project"}, "values": {"has_imaginary_modes": true, "most_imaginary_frequency_cm-1": -51, "most_imaginary_at": "Γ", "highest_frequency_cm-1": 894, "optical_frequencies_at_gamma_cm-1": [-51, -51, -51, 103, 103, 103, 291, 291, 291, 449, 449, 449, 534, 534, 543, 543, 543, 736, 795, 795, 795], "highest_longitudinal_frequency_at_gamma_cm-1": 894, "frequencies_at_zone_boundary_cm-1": {"X": [-51, -44, -44, 5, 5, 23, 107, 107, 113, 292, 292, 292, 448, 448, 450, 533, 545, 545, 550, 594, 731, 803, 803, 822], "L": [-48, -47, -47, 59, 59, 83, 83, 95, 99, 291, 292, 292, 448, 448, 449, 542, 542, 548, 548, 551, 734, 786, 786, 892]}, "dispersion_cm-1": {"(ζ, 0, 0)": {"ζ = 0": [-51, -51, -51, 0, 0, 0, 103, 103, 132, 291, 291, 291, 449, 449, 449, 534, 534, 543, 543, 548, 736, 795, 795, 894], "ζ = 1/4*": [-51, -50, -50, 2, 2, 44, 103, 103, 122, 291, 291, 291, 449, 449, 449, 533, 541, 543, 543, 548, 735, 796, 796, 886], "ζ = 1/2": [-51, -48, -48, 6, 6, 78, 96, 105, 105, 291, 291, 291, 448, 448, 449, 533, 544, 544, 548, 561, 734, 799, 799, 863], "ζ = 3/4*": [-50, -45, -45, 8, 8, 54, 105, 107, 107, 292, 292, 292, 448, 448, 449, 533, 544, 544, 549, 583, 732, 802, 802, 835], "ζ = 1": [-51, -44, -44, 5, 5, 23, 107, 107, 113, 292, 292, 292, 448, 448, 450, 533, 545, 545, 550, 594, 731, 803, 803, 822]}, "(ζ, ζ, 0)": {"ζ = 0": [-51, -51, -51, 0, 0, 0, 103, 103, 132, 291, 291, 291, 449, 449, 449, 534, 534, 543, 543, 548, 736, 795, 795, 894], "ζ = 1/4*": [-50, -50, -49, 4, 36, 50, 95, 104, 122, 291, 291, 291, 449, 449, 449, 537, 540, 543, 544, 549, 735, 789, 798, 889], "ζ = 1/2": [-48, -48, -47, 13, 59, 83, 85, 96, 108, 291, 291, 292, 448, 449, 449, 542, 546, 547, 548, 552, 733, 786, 805, 869], "ζ = 3/4*": [-49, -45, -45, 20, 35, 52, 99, 104, 111, 291, 292, 292, 448, 448, 449, 540, 544, 546, 549, 575, 732, 796, 816, 831], "ζ = 1": [-51, -44, -44, 5, 5, 23, 107, 107, 113, 292, 292, 292, 448, 448, 450, 533, 545, 545, 550, 594, 731, 803, 803, 822]}, "(ζ, ζ, ζ)": {"ζ = 0": [-51, -51, -51, 0, 0, 0, 103, 103, 132, 291, 291, 291, 449, 449, 449, 534, 534, 543, 543, 548, 736, 795, 795, 894], "ζ = 1/8*": [-50, -50, -50, 19, 19, 29, 101, 101, 129, 291, 291, 291, 449, 449, 449, 535, 535, 543, 543, 549, 735, 793, 793, 894], "ζ = 1/4": [-50, -49, -49, 37, 37, 54, 96, 96, 123, 291, 291, 291, 449, 449, 449, 540, 540, 543, 543, 550, 735, 790, 790, 893], "ζ = 3/8*": [-49, -48, -48, 52, 52, 77, 88, 88, 113, 291, 292, 292, 448, 448, 449, 542, 542, 546, 546, 551, 734, 787, 787, 892], "ζ = 1/2": [-48, -47, -47, 59, 59, 83, 83, 95, 99, 291, 292, 292, 448, 448, 449, 542, 542, 548, 548, 551, 734, 786, 786, 892]}}, "density_of_states": {"bin_width_cm-1": 50, "percent_of_modes": [8, 10, 8, 0, 0, 12, 0, 0, 12, 0, 17, 4, 0, 0, 4, 5, 4, 3], "percent_imaginary": 12.5}, "mean_frequency_cm-1": null, "zero_point_energy_meV_per_atom": null, "vibrational_entropy_J_per_K_mol_atoms": null, "isochoric_heat_capacity_J_per_K_mol_atoms": null}, "ground_state": {"method": "r²SCAN", "program": "our DFT code", "energy_above_hull_meV_per_atom": 34, "magnetic_order": "none"}, "notes_on_the_results": {"notes": ["There are imaginary modes at 8 of the 8 wavevectors that were calculated. The lowest calculated mode is 51i cm⁻¹ at Γ. It has 100% of its kinetic energy on F. F moves furthest. So the crystal would distort at 0 K, unless zero-point motion prevents it. Heat can make such a structure stable, which harmonic phonons can't show.", "The sums over the modes don't count as values, since they need every mode to be real. With every imaginary mode, which is 12.5% of all, taken as a real one of the same size, the sums over the zone give a mean frequency of 364 cm⁻¹, a zero-point energy of 67.6 meV per atom, and at 298 K an entropy of 27.0 and a heat capacity of 18.4 J/(K·mol of atoms). The lowest gap in the spectrum runs from 132 to 291 cm⁻¹.", "The remaining notes are on the crystal's structure and ground state.", "The crystal lies 34 meV per atom above another structure of this formula, one from Alexandria in space group R-3."]}, "run_times": {"this_property": ["Our DFT code, r²SCAN single point, 32 runs: from 6 s (8 atoms, 4×4×4 k-mesh) to 77 s (32 atoms, 16 k-points) on 4 vCPUs (AMD EPYC), summing to 19 min.", "Our DFT code, r²SCAN DFPT permittivity and Born charges with their ground state (8 atoms, 4×4×4 k-mesh, further k-points of its own for the field's response): 17 s on 4 vCPUs (AMD EPYC).", "phonopy, phonon spectrum and thermal properties from given force constants (8 atoms): 3 s on 4 vCPUs (AMD EPYC).", "phonopy, phonon density of states from given force constants (8 atoms): 4 s on 4 vCPUs (AMD EPYC).", "phonopy, phonon dispersion from given force constants (8 atoms): 2 s on 4 vCPUs (AMD EPYC).", "Together these used 77 vCPU-minutes."]}}